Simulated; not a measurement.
{"formula": "CaLa2InO", "space_group": "P4/mmm", "property": "optical response and colour of a metal", "method": {"name": "r²SCAN+rVV10", "program": "dft", "known_error": "In our tests on 21 metals, its reflectance near 633 nm missed the measured one by 4 percentage points in the median, but by 19 to 28 in copper, TiN and AuAl₂, and in an earlier test by 38 in VN."}, "notes": ["The spectrum is that of independent particles, without local fields or spin–orbit coupling. The free electrons' damping isn't calculated, but taken as 0.1 eV. The transitions between bands are smeared by 0.1 eV, and their lifetimes, which would smooth peaks and dips, are left out.", "A reflectance is a flat surface's at normal incidence, and the colour is that of its mirror reflection in daylight. They and ε are means over polarisations. The film is free-standing and has that mean ε, and the sunlight is AM1.5G. The sphere is far smaller than the wavelength, and a value for a range is a mean over photon energy.", "r²SCAN+rVV10 misplaces the f levels of La, so the transitions from or to them are unreliable.", "The lowest plasmon is taken as the first energy at which ε₁ rises through zero with an ε₂ under 2, or under 5 if that zero is sharp. The strongest peak of energy loss can lie far higher."], "structure": {"cell": {"a": 5.061, "c": 4.876}, "sites": [["Ca", "1a", 0, 0, 0], ["La", "2e", 0, 0.5, 0.5], ["In", "1c", 0.5, 0.5, 0], ["O", "1b", 0, 0, 0.5]], "relaxed_in": "r²SCAN+rVV10", "starting_structure": "a calculated one from the Alexandria database"}, "values": {"unscreened_plasma_energy_of_free_electrons_eV": 2.99, "least_unscreened_plasma_energy_over_polarisations_eV": 2.43, "polarisation_of_plasmon_and_onset": "across c", "lowest_plasmon_eV": 3.98, "interband_onset_eV": null, "width_of_clear_window_above_plasmon_eV": 0.0, "reflectance_percent": {"450 nm": 48, "550 nm": 50, "633 nm": 54, "650 nm": 53}, "permittivity_at_633_nm": {"ε1": -1.4, "ε2": 18}, "interband_ε2": {"0.5 eV": 4.7, "0.75 eV": 23, "1 eV": 35, "1.25 eV": 30, "1.5 eV": 20, "2 eV": 17, "3 eV": 8.0, "5 eV": 7.6}, "plasmonic_quality_−ε1/ε2_at_633_nm": 0.08, "colour_CIELAB": {"L*": 77, "a*": 2, "b*": 3, "C*": 3}, "sunlight_absorbed_by_an_opaque_piece_percent": 47, "daylight_through_a_10_nm_film_percent": 31, "width_of_hyperbolic_range_eV": 0.0, "absorption_of_a_small_sphere_in_water_um2_per_um3": {"400 to 700 nm": 23, "700 to 1350 nm": 5.8}, "mean_interband_ε2_from_800_to_2500_nm": 24}, "ground_state": {"method": "r²SCAN+rVV10", "program": "dft", "energy_above_hull_meV_per_atom": 33, "magnetic_order": "none"}, "notes_on_the_results": {"notes": ["The free electrons' plasma energy is 2.99 eV (3.2 across c and 2.4 along c). The plasmon is given for light polarised across c, where the crystal conducts best. That polarisation's ε₁ first rises through zero at 0.53 eV, but with an ε₂ of 13 that is too damped to count as a plasmon. The lowest zero that is sharp, or has little loss, is the plasmon at 3.98 eV. By axis, the lowest plasmons are: 3.98 eV (a zero at 0.53 eV is too damped) across c and 4.38 eV (a zero at 0.42 eV is too damped) along c.", "Up to 8 eV, the mean ε₂ of the transitions between bands has local peaks of 35 at 1.0 eV and 7.6 at 5.0 eV. For light polarised across c, the ε₂ of the transitions between bands is already over 1 at 0.3 eV, the lowest energy that is looked at, so no onset is given. It is over 1 at the plasmon, so no clear window, in which it would stay under 1, opens there.", "At 633 nm, by axis, ε is −3.5 + 17i across c and 2.9 + 20i along c. Depending on the polarisation, it reflects 55% across c and 52% along c, a contrast of 4 points by the unrounded values.", "Between 0.5 and 5 eV, a small sphere of it in water absorbs with its most prominent peak at 3.84 eV, where its cross-section for each volume is 68 μm² per μm³ and ε is −1.0 + 3.9i. The sphere's plasmon needs ε₁ near −3.5 and a small ε₂.", "From 1.50 eV to 2.02 eV, ε₁ is negative for one polarisation and positive for another, and that is the widest of several such stretches. But to count as hyperbolic it has to be larger in size than ε₂ in both, and no such range is 0.05 eV wide. Within that stretch it comes nearest at 1.93 eV, where ε is −3.2 + 17i across c and 3.9 + 20i along c."]}, "run_times": {"this_property": ["r²SCAN+rVV10 single point with independent-particle optics (5 atoms, 432 k-points, 92 bands, k·p interpolation between the k-points): 48 s on 4 vCPUs (AMD EPYC)."]}}